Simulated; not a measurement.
{"formula": "KNa4Pd3F12", "space_group": "Im-3", "property": "magnetic ordering temperature, exchange couplings and magnons", "method": {"name": "r²SCAN linear response, with a classical Monte Carlo", "program": "The DFT code and UppASD 6.0.2"}, "notes": ["These values belong to the calculated collinear order, which may well not be the real one, and another order would have others.", "The spins are turned slightly, with all the electrons free to relax, and the energy is mapped on E = −Σ J e·e over pairs of unit vectors, so a positive J favours parallel spins.", "The Curie–Weiss temperature is much rougher than an ordering temperature, and can have the wrong sign where couplings compete.", "A coupling's neighbours are the number of such pairs that an atom of its first site has, on average.", "The remaining notes are on the crystal's structure and ground state.", "Without a U, r²SCAN can turn an insulating oxide or halide with moments into a metal.", "r²SCAN can give a metal moments that are too large, or that the real one lacks, and can choose the wrong order."], "caution": "Some of these results are doubtful; see the notes after them.", "structure": {"cell": {"a": 8.177}, "sites": [["K", "2a", 0, 0, 0], ["Na", "8c", 0.25, 0.25, 0.25], ["Pd", "6b", 0, 0.5, 0.5], ["F", "24g", 0, 0.1636, 0.3241]], "relaxed_in": "r²SCAN", "starting_structure": "a calculated one from the Alexandria database"}, "values": {"curie_temperature_K": 20, "mean_field_temperature_K": 30, "curie_weiss_temperature_K": 30, "model_keeps_the_order": true, "magnon_bandwidth_meV": 85, "spin_wave_stiffness_meV_Å2": 153, "exchange_stiffness_pJ_per_m": 0.22, "mean_spins_with_what_they_induce_μB": {"Pd": 0.33}, "chief_couplings": [{"pair": "Pd–Pd", "distance_Å": 4.09, "neighbours": 4, "J_meV": 1.77}, {"pair": "Pd–Pd", "distance_Å": 7.08, "neighbours": 8, "J_meV": 0.02}, {"pair": "Pd–Pd", "distance_Å": 8.18, "neighbours": 2, "J_meV": 0.25}, {"pair": "Pd–Pd", "distance_Å": 8.18, "neighbours": 4, "J_meV": 0.0}]}, "ground_state": {"method": "r²SCAN", "program": "dft", "energy_above_hull_meV_per_atom": 18, "magnetic_order": "ferromagnetic", "kind_of_order_is_decided_in_this_method": false}, "notes_on_the_results": {"notes": ["No d or f shell in it has a moment of over 0.25 μB, so the model takes the atoms with the largest moments for its spins. Such moments needn't act as rigid spins, so its temperatures may be far off.", "An oxide or a halide without a gap is often a false metal, whose couplings can be far from the real crystal's.", "In this calculation it is a metal.", "All of one atom's couplings add up to: Pd +7.68 meV. The model fades them out between 12 and 24 Å, and each sum is of the faded ones, though the chief couplings are given whole.", "In the model this order is stable against every small turn, so no spiral, canting or other order lies lower.", "Moments this small change their size as they turn, which the model leaves out, so the temperatures may be wrong by a factor of two or more.", "The magnons are from linear spin-wave theory without anisotropy. The higher magnons would be broadened by the electrons' spin flips. The model holds these small moments at a fixed size, so its magnons may be far off.", "The response is on a k-mesh of 343 points, with a smearing of 0.1 eV.", "A metal's distant couplings converge slowly. In our test on 142 metals of up to 16 atoms, by the force theorem, a k-mesh 1.5 times as fine, with the couplings faded out by 36 Å, changed the mean-field temperature by a median 1%. It changed those stiffnesses and magnon speeds that we would give as values by a median 3%, and one in ten by over 14%, and it reversed the order's stability against small turns in 9 of the metals.", "The remaining notes are on the crystal's structure and ground state.", "The magnetic order is undecided, since the lowest states are too close to rank with confidence.", "The ground state's Fermi level lies less than 0.1 eV above a gap of about 0.3 eV, with 2 electrons between them for every 20 atoms, and about 0.1 eV below a gap of about 2.0 eV, with 1 hole between them for every 20 atoms. A functional without exact exchange, or a high symmetry, can spread out a carrier that the real crystal traps."]}, "run_times": {"this_property": ["r²SCAN single point (20 atoms, 4×4×4 k-mesh, spin-polarised, light settings): 14 s on 4 vCPUs (Intel Xeon).", "r²SCAN single point with exchange couplings (20 atoms, 7×7×7 k-mesh, spin-polarised): 5.9 min on 4 vCPUs (Intel Xeon).", "UppASD, classical Heisenberg Monte Carlo temperature scan with the model's ground state and spin waves (3 spins and 936 couplings per cell, supercells of some thousands of spins): 2.2 min on 2 vCPUs (AMD EPYC).", "Together these used 29 vCPU-minutes."]}}